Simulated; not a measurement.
{"formula": "CoIr2Pt", "space_group": "P4mm", "property": "relaxed structure and formation energy", "method": {"name": "r²SCAN", "program": "dft", "known_error": "On magnetic metals in our tests, it missed measured formation enthalpies by 0.08 eV per atom and volumes by 2% on average. Its competing phases and elements may have used any of our builds. Put on one zero, their energies agreed within 0.13 meV per atom in nine of ten, but about one magnetic run in fifty ended in another state."}, "notes": ["A learned potential took the relaxation's first steps, and DFT finished it. No distortion of lower symmetry was looked for, except any that an order of spins or orbitals brings, so the crystal may be unstable against one.", "The values with spin–orbit coupling rest on a further run, with no atom moved and the spins started along c. All the others leave it out.", "The hull is built from a list of measured and predicted phases of these elements, in the same method. Most of those were relaxed by a learned potential and then loosely by DFT, which in a few left the potential's cell as it was.", "In our tests the cohesive energies of 22 transition metals missed by 0.4 eV per atom on average, and a compound carries its elements' errors in proportion.", "The states at the Fermi level are averaged over about 0.1 eV.", "A label such as Ir1 counts that element's sites, in the structure's order.", "The formation energy is relative to ferromagnetic fcc Co (lower in r²SCAN than its usual form), fcc Ir and fcc Pt.", "Our list of phases has no other structure of this formula, so none was compared.", "r²SCAN puts the magnetic metals Cr, Fe and Co too low in energy beside many of their compounds, so one that has been made can seem unstable, most of all where that element is among its competing phases. In our tests, the formation energies of CoSb, Co₂P, Zr₂Co, HfCo₂, FeGe, FeSi and Cr₃Si lay about 0.1 to 0.2 eV per atom above measured ones, but those of Pt's alloys with Cr or Fe (CrPt₃, FePt, FePt₃ and Fe₃Pt) lay about as far below.", "r²SCAN can give a metal moments that are too large, or that the real one lacks, and can choose the wrong order."], "caution": "Some of these results are doubtful; see the notes after them.", "values": {"formation_energy_eV_per_atom": 0.017, "energy_above_hull_meV_per_atom": 86, "cohesive_energy_eV_per_atom": 6.15, "band_gap_eV": 0.0, "states_at_fermi_level_per_eV_per_atom": 1.01, "unenhanced_sommerfeld_coefficient_mJ_per_K2_per_mol_of_atoms": 2.38, "density_g_per_cm3": 19.26, "volume_Å3_per_atom": 13.76, "magnetic_order": "antiferromagnetic", "kind_of_order_is_decided_in_this_method": false, "net_moment_μB_per_formula_unit": 0.0, "formation_energy_with_spin_orbit_eV_per_atom": 0.016, "band_gap_with_spin_orbit_eV": 0.0, "states_at_fermi_level_with_spin_orbit_per_eV_per_atom": 1.04, "dimensions_of_bonding": 3, "is_polar": true, "nearest_neighbours_Å": {"Co–Ir": 2.62, "Co–Pt": 2.65, "Ir–Ir": 2.68}, "neighbours": {"Co": "4 Ir at 2.62 Å, 4 Pt at 2.65 Å and 4 Co at 2.70 Å [cuboctahedron]", "Ir1": "8 Ir (4 at 2.68 and 4 at 2.70 Å) and 4 Pt at 2.80 Å [cuboctahedron]", "Ir2": "4 Co at 2.62 Å and 8 Ir (4 at 2.68 and 4 at 2.70 Å) [cuboctahedron]", "Pt": "4 Co at 2.65 Å, 4 Pt at 2.70 Å and 4 Ir at 2.80 Å [cuboctahedron]"}, "lowest_mixture_of_other_formulas": [{"formula": "Ir", "share_of_atoms": 0.5}, {"formula": "CoPt2", "space_group": "I4/mmm", "share_of_atoms": 0.3, "formation_energy_eV_per_atom": -0.152, "structure_is_from": "Alexandria"}, {"formula": "Co3Pt", "space_group": "P6_3/mmc", "share_of_atoms": 0.2, "formation_energy_eV_per_atom": -0.117, "structure_is_from": "the Materials Project"}], "energy_above_that_mixture_meV_per_atom": 86}, "structure": {"cell": {"a": 2.701, "c": 7.545}, "sites": [["Co", "1a", 0, 0, 0], ["Ir", "1a", 0, 0, 0.4857], ["Ir", "1b", 0.5, 0.5, 0.2374], ["Pt", "1b", 0.5, 0.5, 0.7566]], "relaxed_in": "r²SCAN", "before_relaxation": {"source": "a calculated one from the Alexandria database", "space_group": "P4mm", "cell": {"a": 2.724, "c": 7.539}, "sites": [["Co", "1a", 0, 0, 0], ["Ir", "1a", 0, 0, 0.4846], ["Ir", "1b", 0.5, 0.5, 0.2338], ["Pt", "1b", 0.5, 0.5, 0.7559]]}}, "notes_on_the_results": {"notes": ["The magnetic order is undecided, since the lowest states are too close to rank with confidence."]}, "run_times": {"relaxation_and_ground_state": ["The learned potential PET-OMat, first guess at the structure, which DFT may not use (4 atoms): 11 s on 4 vCPUs (AMD EPYC).", "r²SCAN single point, 14 runs: from 11 s (4 atoms, 588 k-points, light settings) to 1.7 min (16 atoms, 162 k-points, spin-polarised, light settings) on 4 vCPUs (Intel Xeon), summing to 7.5 min.", "r²SCAN single point, 4 runs (spin-polarised): from 22 s (16 atoms, 150 k-points, light settings) to 50 s (16 atoms, 320 k-points, light settings) on 16 vCPUs (Intel Xeon), summing to 2.2 min.", "r²SCAN relaxation (4 atoms, 726 k-points, spin-polarised, 6 steps): 38 s on 4 vCPUs (Intel Xeon).", "r²SCAN relaxation, 4 runs (spin-polarised): from 18 s (8 atoms, 392 k-points, 5 steps) to 43 s (8 atoms, 360 k-points, 5 steps) on 16 vCPUs (Intel Xeon), summing to 2.2 min.", "r²SCAN single point with band energies (8 atoms, 1,944 k-points, bands at 198 k-points, spin-polarised): 37 s on 16 vCPUs (Intel Xeon).", "r²SCAN single point with density of states (8 atoms, 162 k-points, 1,296-point k-mesh for the density of states, spin-polarised): 24 s on 16 vCPUs (Intel Xeon).", "r²SCAN+SOC single point with density of states (8 atoms, 162 k-points, 1,296-point k-mesh for the density of states): 44 s on 16 vCPUs (Intel Xeon).", "Together these used 2.2 vCPU-hours."]}}